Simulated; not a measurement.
{"formula": "Y2Se3", "space_group": "C2/c", "property": "relaxed structure and formation energy", "method": {"name": "r²SCAN+rVV10", "program": "dft"}, "notes": ["A learned potential took the relaxation's first steps, and DFT finished it. No distortion of lower symmetry was looked for, except any that an order of spins or orbitals brings, so the crystal may be unstable against one.", "The hull is built from a list of measured and predicted phases of these elements, in the same method. Most of those were relaxed by a learned potential and then loosely by DFT, which in a few left the potential's cell as it was.", "In our tests the cohesive energies of 22 transition metals missed by 0.4 eV per atom on average, and a compound carries its elements' errors in proportion.", "A label such as Y1 counts that element's sites, in the structure's order.", "The formation energy is relative to hcp Y (ferromagnetic in r²SCAN+rVV10, unlike the real metal; the moments lower that metal by about 40 meV per Y atom) and trigonal Se.", "The gap in r²SCAN+rVV10 is typically 20 to 30% too narrow, by our tests."], "values": {"formation_energy_eV_per_atom": -2.168, "energy_above_hull_meV_per_atom": 24, "cohesive_energy_eV_per_atom": 5.53, "band_gap_eV": 1.64, "gap_is_direct": false, "least_direct_gap_eV": 1.69, "density_g_per_cm3": 4.84, "volume_Å3_per_atom": 28.46, "magnetic_order": "none", "dimensions_of_bonding": 3, "is_polar": false, "nearest_neighbours_Å": {"Y–Se": 2.82}, "neighbours": {"Y1": "6 Se (2 at 2.83, 2 at 2.85 and 2 at 2.89 Å) [YSe₆ octahedron, angles 88 to 96°]", "Y2": "6 Se (2 at 2.82, 2 at 2.84 and 2 at 2.87 Å) [YSe₆ octahedron]", "Se1": "4 Y (2 at 2.84 and 2 at 2.89 Å)", "Se2": "4 Y at 2.82 to 2.87 Å"}, "lowest_mixture_of_other_formulas": [{"formula": "Y5Se7", "space_group": "C2/m", "share_of_atoms": 0.758, "formation_energy_eV_per_atom": -2.182, "structure_is_by_analogy": true}, {"formula": "Y8Se15", "space_group": "Amm2", "share_of_atoms": 0.242, "formation_energy_eV_per_atom": -1.936, "structure_is_by_analogy": true}], "energy_above_that_mixture_meV_per_atom": -46}, "measured": ["Measured on Y2Se3 (Fddd): density 5.13 g/cm³."], "structure": {"cell": {"a": 7.128, "b": 12.077, "c": 7.018, "beta": 109.61}, "sites": [["Y", "4e", 0, 0.2429, 0.25], ["Y", "4e", 0, 0.5864, 0.25], ["Se", "4c", 0.25, 0.25, 0], ["Se", "8f", 0.2352, 0.4133, 0.4979]], "relaxed_in": "r²SCAN+rVV10", "before_relaxation": {"source": "a calculated one from the Alexandria database", "space_group": "C2/c", "cell": {"a": 7.218, "b": 12.18, "c": 7.061, "beta": 109.71}, "sites": [["Y", "4e", 0, 0.2429, 0.25], ["Y", "4e", 0, 0.5871, 0.25], ["Se", "4c", 0.25, 0.25, 0], ["Se", "8f", 0.2331, 0.4127, 0.4981]]}}, "notes_on_the_results": {"notes": ["Through its 6 Se, each Y shares edges with 7 Y, and corners with 4 Y (Y–Se–Y 174 to 180°).", "The crystal lies 24 meV per atom above another structure of this formula, one from the Materials Project in space group Fddd. That structure has a formation energy of −2.192 eV per atom and 28.6 Å³ per atom, and is listed with 20 atoms in its primitive cell. On its own mesh of k-points, that structure's gap is 1.6 eV in r²SCAN+rVV10. The Materials Project or the COD lists a sample in that space group.", "No moments survive from a start with parallel spins.", "The band gap is indirect, from Γ to the zone-boundary point k = (0, 1, 0). The least direct gap lies at the zone-boundary point k = (0, 1, 0). Here k is in the reciprocal axes of the conventional cell."], "on_the_method": {"known_error": "On compounds with a large volume per atom in our tests, it missed measured formation enthalpies by 0.06 eV per atom and volumes by 1.7% on average. Its competing phases and elements may have used any of our builds. Put on one zero, their energies agreed within 0.13 meV per atom in nine of ten, but about one magnetic run in fifty ended in another state."}}, "run_times": {"relaxation_and_ground_state": ["The learned potential PET-MAD, first guess at the structure, which DFT may not use (10 atoms): 12 s on 4 vCPUs (AMD EPYC).", "r²SCAN+rVV10 single point (10 atoms, 32 k-points, spin-polarised): 15 s on 4 vCPUs (AMD EPYC).", "r²SCAN+rVV10 single point (10 atoms, 135 k-points): 11 s on 16 vCPUs (AMD EPYC).", "r²SCAN+rVV10 relaxation (10 atoms, 32 k-points, 5 steps): 8 s on 16 vCPUs (AMD EPYC).", "r²SCAN+rVV10 single point with band energies (10 atoms, 32 k-points, bands at 65 k-points): 7 s on 16 vCPUs (AMD EPYC).", "r²SCAN+rVV10 single point with band energies (10 atoms, 32 k-points, bands at 10 k-points): 15 s on 4 vCPUs (AMD EPYC).", "Together these used 9.7 vCPU-minutes."]}}